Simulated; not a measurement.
{"property": "XPS core-level shifts at a defect", "host": "rutile GeO₂", "formula": "GeO2", "space_group": "P4_2/mnm", "defect": "N on a site of O next to a vacancy of O", "symbol": "N_O–v_O(-1)", "charge": -1, "series": ["Core-level shifts of N in rutile GeO₂", "Core-level shifts of the host's atoms around a guest on a site of O next to a vacancy of O in rutile GeO₂"], "method": "Every value is calculated by DFT, and not measured, in the plane-wave PAW program VASP 6.6.1. The cell has 144 sites, on a lattice from r²SCAN in our DFT code, with one mean-value k-point, a cutoff of 410 eV, a finer grid for the density than usual and the PAW files Ge_d_GW, N and O. The start is the lowest state of this charge in an earlier search of many sites, shapes and spins, in r²SCAN and HSE06. Its relaxation is in the meta-GGA r²SCAN, as a closed shell. That state's bonds, charges and core levels are used to choose at most three atoms, within 5.5 Å of the defect. On that structure, r²SCAN, the screened hybrid HSE06 and the GGA PBEsol give each one's binding energy as the difference of two total energies (ΔSCF), without and with a whole core hole. Its electron leaves the cell, the valence electrons relax, and the atoms and the other core electrons are held. The hole has no spin, and there is no spin–orbit coupling. Such an energy holds a constant of the PAW file, so only its shift is given, from a reference in the same supercell. Our own code aligns each cell with the perfect one by its far atoms' core levels, and takes out the potential of a charged defect's images, as Kumagai and Oba's point charges (Phys. Rev. B 89, 195205) in the crystal's calculated static permittivity. Bader charges are from critic2, with the smooth valence density summed in the whole density's basins, so they can differ from all-electron ones. The warm-ups start from neutral atoms' density, which in a charged cell draws a harmless warning from VASP's mixer (BRMIX).", "definitions": "A positive shift is to a higher binding energy. It's that between two peaks of one sample, with one Fermi level, in the limit of few defects. A defect that moves the Fermi level also moves all the peaks together, which isn't counted. A charged defect's own potential is counted, with no screening by free carriers or by a nearby defect of the other sign. The initial-state part is from the Kohn–Sham core level in the ground state, and the screening part is the rest, which is negative where the electrons screen the hole better than at the reference. The final state is the one that an SCF with a closed shell reached, and there are no satellites, widths or intensities. Few atoms lie beside a dilute defect, so a shift doesn't show that its peak could be seen. A small v is a vacancy.", "lab_check": "This method missed its lab check, whose mark was a mean miss of 25%. On 36 shifts of a host's atom with one or two known bonds changed, r²SCAN's mean miss was 0.63 eV, or 56% of the measured shifts' mean size (59% in HSE06 and 52% in PBEsol). Of the 34 that were measured at 0.3 eV or more, it gave 33 the right sign and 1 almost no shift, but it gave the smaller shift of Si–H in silicon the wrong sign. All are lines of O, C, Si, Ge or As, so no metal's line was checked, and none was measured at a lone defect in a bulk crystal. They are of the same bond at a surface, at an interface or in a film, where its strain, screening and charge differ. Our shift was too large in 13 of the 14 where our defect was charged (mostly O–H), and too small in 15 of the 22 where it was neutral. On 6 shifts between two forms of a guest, mostly in heavily doped or implanted samples, r²SCAN's mean miss was 2.55 eV (89%), with every sign right. Most of that miss is from two shifts in SiO₂ between forms of opposite charge, which it made about 2.5 times too large.", "known_error": "In our tests in r²SCAN, a cell about twice as large moved 35 shifts at 16 charged defects by a mean 0.02 eV (1.5% of their mean size) and at most 0.08, and 12 shifts at 6 neutral ones by a mean 0.04 eV (6%) and at most 0.15, at a deep defect in silicon. A cutoff of 600 eV with harder PAW files for the light elements moved 20 shifts by a mean 0.01 eV (0.7%). Like atoms' core levels in the perfect cells differ by up to 0.04 eV, and mostly by under 0.01, so a shift of under 0.1 eV means little. Searching 61 defects again, with three times the random moves, found a lower state at 7 of their 183 stable charges (4%).", "lines": [{"line": "N 1s", "atom": "N1", "which": "the defect's own N", "neighbours_in_r²SCAN": "3 Ge at 1.80 to 1.85 Å", "Bader_charge_in_r²SCAN_e": -1.58, "against": "the line of N_O(-1) in the same crystal", "shift_eV": {"r²SCAN": 0.37, "HSE06": 0.37, "PBEsol": 0.36}, "agreement_between_methods": "The three methods agree on the sign. They span 0.01 eV, or 3% of their mean size.", "parts_in_r²SCAN_eV": {"initial_state": 0.55, "screening": -0.18}, "alignment_and_images_included_in_r²SCAN_eV": -0.02, "reference_sites_in_r²SCAN": [{"neighbours": "3 Ge at 1.82 Å", "Bader_charge_e": -1.61}]}, {"line": "Ge 2p", "atom": "Ge4", "which": "the Ge whose bonds the defect changes most, or one of several such, which is on or near a site of its own, 1.8 Å from the nearest part of the defect", "neighbours_in_r²SCAN": "1 N at 1.80 Å and 4 O at 1.82 to 1.90 Å", "Bader_charge_in_r²SCAN_e": 2.38, "against": "the line of Ge in the perfect crystal", "shift_eV": {"r²SCAN": -0.76, "HSE06": -0.73, "PBEsol": -0.7}, "agreement_between_methods": "The three methods agree on the sign. They span 0.06 eV, or 8% of their mean size.", "parts_in_r²SCAN_eV": {"initial_state": -0.5, "screening": -0.26}, "alignment_and_images_included_in_r²SCAN_eV": -0.29, "reference_sites_in_r²SCAN": [{"neighbours": "6 O at 1.88 to 1.91 Å", "Bader_charge_e": 2.58}]}, {"line": "O 1s", "atom": "O8", "which": "of the O at and around the defect, the one with the largest initial-state shift, which is on or near a site of its own, 2.5 Å from the nearest part of the defect", "neighbours_in_r²SCAN": "3 Ge at 1.83 to 1.91 Å", "Bader_charge_in_r²SCAN_e": -1.28, "against": "the line of O in the perfect crystal", "shift_eV": {"r²SCAN": -0.9, "HSE06": -0.93, "PBEsol": -0.83}, "agreement_between_methods": "The three methods agree on the sign. They span 0.10 eV, or 11% of their mean size.", "parts_in_r²SCAN_eV": {"initial_state": -0.62, "screening": -0.28}, "alignment_and_images_included_in_r²SCAN_eV": -0.27, "reference_sites_in_r²SCAN": [{"neighbours": "3 Ge at 1.88 to 1.91 Å", "Bader_charge_e": -1.29}]}], "structure_in_r²SCAN": {"shape": "One N lies on a 3-fold site of O, with 3 Ge at 1.80 to 1.85 Å. A 3-fold site of O is empty, 2.58 Å from the N.", "largest_force_eV_per_Å": 0.04, "triplet_above_the_closed_shell_at_this_structure_and_k_point_eV": 2.22, "nearest_and_most_shifted_atoms": {"columns": "atom, x, y and z (Å from the defect's middle), Bader charge (e), and initial-state shift (eV; Ge 2p, N 1s and O 1s) from its own site in the perfect crystal, or for one of the defect's own atoms from its reference", "rows": ["N1 -1.064 -0.223 0.698 -1.58 +0.55", "Ge2 1.873 1.031 -2.004 +1.94 -0.54", "Ge3 1.875 1.045 0.637 +2.01 -0.47", "Ge4 -0.435 -1.219 -0.667 +2.38 -0.50", "Ge5 -0.290 -1.080 2.130 +2.50 -0.69", "Ge6 -2.424 1.029 0.727 +2.51 -0.61", "O7 0.619 -2.003 0.709 -1.30 -0.46", "O8 2.849 2.012 -0.690 -1.28 -0.62", "O9 0.584 -1.930 -2.078 -1.28 -0.01", "O10 1.107 0.215 2.178 -1.28 -0.47", "O11 -1.137 -0.254 -2.133 -1.30 -0.19", "O12 3.279 -0.295 0.718 -1.28 -0.27", "O13 3.280 -0.296 -2.114 -1.29 -0.27", "O14 0.545 2.440 0.721 -1.28 -0.27", "O15 0.546 2.442 -2.118 -1.29 -0.29", "O16 -1.679 1.992 -0.726 -1.30 -0.43"]}, "references": {"N_O(-1)": "One N lies on a 3-fold site of O, with 3 Ge at 1.82 Å."}, "primitive_cell_Å": ["0.0000 0.0000 2.8701", "4.4116 0.0000 0.0000", "0.0000 4.4116 0.0000"], "supercell_matrix": [[3, 0, 2], [-3, 2, 0], [-3, 0, 2]], "nearest_image_Å": 12.3}, "run_times": ["r²SCAN relaxation in VASP, with core levels and a triplet's single point, 2 runs (143 to 144 atoms): 750 to 1,053 s each on 16 vCPUs (AMD EPYC, Intel Xeon).", "r²SCAN relaxation of the perfect cell in VASP, with core levels (144 atoms): 446 s on 16 vCPUs (AMD EPYC).", "r²SCAN single point in VASP, and its Bader charges in critic2, 3 runs (143 to 144 atoms): 294 to 471 s each on 16 vCPUs (AMD EPYC, Intel Xeon).", "r²SCAN single points without a core hole and with each, in VASP, from a semilocal warm-up, 4 runs (143 to 144 atoms): 334 to 1,138 s each on 16 vCPUs (AMD EPYC, Intel Xeon).", "HSE06 single point without a core hole, in VASP, from a semilocal warm-up, 3 runs (143 to 144 atoms): 1,253 to 1,589 s each on 16 vCPUs (AMD EPYC).", "HSE06 single point with a core hole, in VASP, from a semilocal warm-up, 6 runs (143 to 144 atoms): 765 to 1,730 s each on 16 vCPUs (AMD EPYC, Intel Xeon).", "PBEsol single points without a core hole and with each, in VASP, from a semilocal warm-up, 4 runs (143 to 144 atoms): 226 to 776 s each on 16 vCPUs (AMD EPYC).", "PBEsol single point without a core hole, in VASP, from a semilocal warm-up (144 atoms): 263 s on 16 vCPUs (AMD EPYC)."]}